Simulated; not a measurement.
{"film": "amorphous In–Zn oxide (In:Zn = 1:5)", "defect": "one added H", "method": "Plane-wave PAW DFT in VASP 6.6.1, with the potentials In_d, Ga_d_GW, Zn, O and H, at 450 eV, in a periodic amorphous cell of about 72 metal atoms, made self-consistent at the one k-point (¼, ¼, ¼). Each run begins with a rough one in PBEsol, which in a charged cell gives a BRMIX warning, as it starts from neutral atoms. Every run is a single point at a structure that r²SCAN relaxed in our DFT code, in a cell that a learned potential had quenched. A defect's structure is a minimum from a search about one site. It needn't be the lowest there, nor its charge the stable one. The cell has one defect for about 100 O, and a uniform background cancels any charge. Its O are matched to the perfect film's by the least movement, which also names any vacant site, and a distance from the defect is from the nearest of that site and its H. r²SCAN and LAK are meta-GGAs, and HSE06 is a screened hybrid. A quadrupole coupling, as NMR sees it, is C_Q = eQV_zz/h, where V_zz is the largest principal value in size of the electric field gradient at the nucleus, with the atoms at rest and no spin. η is that tensor's asymmetry, from 0 to 1, and near 1 the sign of C_Q means little. Q is 2.85783 for ²H, −25.58 for ¹⁷O, 772 for ¹¹⁵In, 107 for ⁷¹Ga and 122 for ⁶⁷Zn, in mb (Pyykkö, Mol. Phys. 116, 1328, 2018), the last good to 8%. The cores are frozen, so their polarisation is left out. The atoms described are any H, any hydroxyl's O, the nearest metal to any H on metal and, where electrons are trapped, the nearby metal or pair of metals whose spheres gain most s electrons in r²SCAN. Beside an H, those must also match the metals that hold the electrons in our DFT code. If that leaves no O or no metal, the most changed one is added, which is that within 4 Å whose 1s level the defect moves most, up or down. In, Ga and Zn count as bonded to O within 2.65, 2.35 and 2.5 Å, and to H within 2.45, 2.2 and 2.25, and H to O within 1.3.", "film's_making": "The film is modelled by 6 cubic, periodic and stoichiometric cells of 150 atoms, with no surface and no hydrogen of their own. A learned potential cooled each from a melt, at 30 K/ps from 1,900 to 700 K, at no pressure. Most compositions were cooled more slowly, but those like this one then tend to crystallise. 2 more of this film's cells were dropped for beginning to crystallise. r²SCAN relaxed the cells to zero pressure, though a cube keeps a shear stress of about 1 GPa, and aged them: it put a vacancy (neutral, and +2) or a proton at each O, or a hydride beside each metal atom, relaxed, undid that and relaxed again, and kept any form that was over 0.04 eV lower with no O–O or metal–metal bond. A wider search can still find lower ones. A sputtered or ALD film isn't made so, and its structure may differ.", "known_errors": "Against PySCF's r²SCAN with all electrons in 11 small molecules, the gradients at In, Ga and Zn were on average 10 to 12% too small with the usual potentials, and 2 to 4% with semicore ones, which free the next s and p shells. With either they were about 4% too small at O, and 3% too large at H. In four cells of amorphous InGaZnO₄, semicore potentials raised In's by 10%, Ga's by 9% and Zn's by 4%. No value here is corrected for that. In five defects' cells with the usual potentials, a cutoff of 600 eV or four k-points moved an element's in r²SCAN by under 1% on average. No larger cell was tried, and no second code has repeated a film.", "lab_check": "Against seven measured couplings of Zn, Ga and O in crystalline oxides and hydroxides, r²SCAN's median miss was 20%, which misses our bar of 15%, LAK's 20% and HSE06's 18%. r²SCAN's were 20 to 26% too small at three Ga, 43% at the one Zn, and up to 17% too large at three O. With semicore potentials, which we tried afterwards, its median miss was 18%. We found none at In or H, or in a film.", "series": "Quadrupole couplings: added H atoms in amorphous In–Zn oxide (In:Zn = 1:5)", "cell": {"name": "cell 2, site 143", "atoms_with_no_defect": "In12 Zn60 O78", "side_Å": 12.24, "film's_density_g/cm³": 5.92}, "charge": "−1", "hydrogen_is": "H on metal", "atoms_within_4_Å_of_the_defect_or_described_below,_by_their_numbers_in_this_cell,_xyz_in_Å": "H 150: 0.00 0.00 0.00; Zn 50: 0.71 -0.25 1.46; Zn 68: -0.77 1.46 0.14; O 93: -0.79 1.16 -1.92; O 116: -0.80 -1.77 1.45; O 149: 2.13 1.11 0.85; Zn 16: -1.53 -0.61 -2.12; Zn 12: 1.06 0.71 -2.37; O 124: 2.09 -0.78 -1.52; O 143: -2.06 0.84 1.57; Zn 14: -2.50 -0.96 0.95; O 119: -0.67 -2.36 -1.84; O 82: 0.17 3.16 0.40; Zn 61: -0.89 -3.07 0.00; O 148: -3.07 -0.58 -0.84; Zn 27: 1.92 2.83 -0.36; O 107: 0.52 0.91 3.28; O 111: 1.74 -1.64 2.51; In 7: 3.53 0.19 -0.33; In 8: 1.44 -2.70 -1.82; Zn 29: -1.39 0.88 3.46; O 72: 1.95 2.49 -2.28; Zn 37: -3.62 1.35 -0.97; Zn 57: 0.03 -2.83 2.82", "about_this_form": ["This form came from a search for H on metal, which usually isn't the lowest at this charge: in r²SCAN a hydroxyl beside a metal–metal bond is often lower."], "nuclei": [{"nucleus": "²H of atom 150", "is": "an H on metal", "neighbours_(and_how_many_O_each_metal_has)": "Zn at 1.64 Å (4 O), Zn at 1.66 Å (3 O); nearest O at 2.38 and 2.42 Å", "C_Q_MHz": {"r²SCAN": 0.047, "LAK": 0.048, "HSE06": 0.048}, "η": {"r²SCAN": 0.95, "LAK": 0.95, "HSE06": 0.98}}, {"nucleus": "¹⁷O of atom 116", "is": "the most changed O within 4 Å", "neighbours_(and_how_many_O_each_metal_has)": "Zn at 1.92 Å (4 O), Zn at 1.94 Å (4 O), Zn at 1.95 Å (4 O), Zn at 2.14 Å (4 O)", "from_the_defect_Å": 2.42, "in_the_perfect_film": "Zn at 1.93 Å (4 O), Zn at 1.96 Å (4 O), Zn at 1.97 Å (4 O), Zn at 1.99 Å (4 O)", "moved_from_there_Å": 0.34, "in_the_perfect_film_in_r²SCAN": {"C_Q_MHz": 1.58, "η": 0.79}, "C_Q_MHz": {"r²SCAN": 2.88, "LAK": 2.81, "HSE06": 3.01}, "η": {"r²SCAN": 0.76, "LAK": 0.73, "HSE06": 0.74}}, {"nucleus": "⁶⁷Zn of atom 50", "is": "the nearest metal to an H on metal", "neighbours": "O at 2.03, 2.06, 2.14 and 2.16 Å; H at 1.64 Å; nearest metal Zn at 2.62 Å", "from_the_defect_Å": 1.64, "in_the_perfect_film": "O at 1.93, 1.96, 2.02 and 2.05 Å; nearest metal Zn at 2.76 Å", "moved_from_there_Å": 0.87, "in_the_perfect_film_in_r²SCAN": {"C_Q_MHz": 25.1, "η": 0.91}, "C_Q_MHz": {"r²SCAN": 29.4, "LAK": 30.2, "HSE06": 30.2}, "η": {"r²SCAN": 0.43, "LAK": 0.44, "HSE06": 0.46}}], "other_atoms_within_4_Å": {"columns": "the atom (and its neighbours), its distance from the defect in Å, C_Q in MHz in the perfect film in r²SCAN, the same here in r²SCAN, LAK and HSE06, and η here in r²SCAN", "rows": ["Zn 68 (3 O and 1 H, was 4 O) 1.66 22.5 20.2 20.7 20.6 0.63", "O 93 (Zn4) 2.38 -1.67 -1.72 -1.77 -1.74 0.38", "O 149 (InZn3) 2.55 -2.96 -2.47 -2.37 -2.64 0.77", "Zn 16 (4 O) 2.69 -17.5 -15.8 -16.1 -16.7 0.77", "Zn 12 (4 O) 2.69 19.3 -14.5 -14.7 -14.9 0.84", "O 124 (In2Zn, was In2Zn2) 2.70 2.98 4.41 4.12 4.64 0.90", "O 143 (InZn3) 2.73 -3.00 -1.67 -1.59 -1.74 0.60", "Zn 14 (4 O) 2.85 15.3 15.9 16.2 16.1 0.77", "O 119 (InZn3) 3.07 1.82 1.91 1.81 1.99 0.63", "O 82 (Zn4) 3.19 -2.60 -3.17 -3.02 -3.27 0.95", "Zn 61 (4 O) 3.19 19.2 17.9 18.2 18.5 0.65", "O 148 (Zn4) 3.23 2.02 2.21 2.15 2.23 0.92", "Zn 27 (4 O) 3.44 -18.8 26.3 26.9 26.8 0.48", "O 107 (InZn3) 3.44 3.83 -2.75 -2.68 -2.80 0.90", "O 111 (InZn3) 3.47 -2.87 -2.29 -2.25 -2.30 0.26", "In 7 (5 O) 3.55 174 198 197 210 0.74", "In 8 (5 O) 3.56 127 127 125 134 0.61", "Zn 29 (4 O) 3.83 -20.2 19.4 19.7 19.7 0.86", "O 72 (Zn4) 3.89 2.92 2.61 2.52 2.72 0.61", "Zn 37 (4 O) 3.99 21.2 20.2 20.7 20.5 0.52", "Zn 57 (4 O) 3.99 22.1 23.4 23.9 23.7 0.58"]}, "run_times": ["r²SCAN ground state, with core levels and field gradients, in VASP, 2 runs (150 to 151 atoms): 463 to 553 s each on 16 vCPUs (AMD EPYC, Intel Xeon).", "LAK ground state, with core levels and field gradients, in VASP (151 atoms): 302 s on 16 vCPUs (Intel Xeon).", "HSE06 ground state, with core levels and field gradients, in VASP (151 atoms): 2,248 s on 16 vCPUs (AMD EPYC)."]}